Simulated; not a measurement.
{"formula": "Sr5Pd2Zn5", "space_group": "C2/m", "property": "optical response and colour of a metal", "method": {"name": "r²SCAN", "program": "dft", "known_error": "In our tests on 21 metals, its reflectance near 633 nm missed the measured one by 4 percentage points in the median, but by 19 to 28 in copper, TiN and AuAl₂, and in an earlier test by 38 in VN."}, "notes": ["The spectrum is that of independent particles, without local fields or spin–orbit coupling. The free electrons' damping isn't calculated, but taken as 0.1 eV. The transitions between bands are smeared by 0.1 eV, and their lifetimes, which would smooth peaks and dips, are left out.", "A reflectance is a flat surface's at normal incidence, and the colour is that of its mirror reflection in daylight. They and ε are means over polarisations. The film is free-standing and has that mean ε, and the sunlight is AM1.5G. The sphere is far smaller than the wavelength, and a value for a range is a mean over photon energy.", "The lowest plasmon is taken as the first energy at which ε₁ rises through zero with an ε₂ under 2, or under 5 if that zero is sharp. The strongest peak of energy loss can lie far higher."], "values": {"unscreened_plasma_energy_of_free_electrons_eV": 3.48, "least_unscreened_plasma_energy_over_polarisations_eV": 3.09, "polarisation_of_plasmon_and_onset": "in the direction in which the crystal conducts best", "lowest_plasmon_eV": 7.5, "interband_onset_eV": null, "reflectance_percent": {"450 nm": 51, "550 nm": 63, "633 nm": 66, "650 nm": 67}, "permittivity_at_633_nm": {"ε1": -9.3, "ε2": 10}, "interband_ε2": {"0.5 eV": 73, "0.75 eV": 59, "1 eV": 35, "1.25 eV": 21, "1.5 eV": 15, "2 eV": 9.5, "3 eV": 5.5, "5 eV": 2.9}, "plasmonic_quality_−ε1/ε2_at_633_nm": 0.93, "colour_CIELAB": {"L*": 83, "a*": 0, "b*": 10, "C*": 10}, "sunlight_absorbed_by_an_opaque_piece_percent": 33, "daylight_through_a_10_nm_film_percent": 46, "width_of_hyperbolic_range_eV": 0.0, "absorption_of_a_small_sphere_in_water_um2_per_um3": {"400 to 700 nm": 36, "700 to 1350 nm": 5.7}, "mean_interband_ε2_from_800_to_2500_nm": 39}, "structure": {"cell": {"a": 16.315, "b": 4.339, "c": 12.001, "beta": 129.04}, "sites": [["Sr", "2a", 0, 0, 0], ["Sr", "4i", 0.3009, 0, 0.4137], ["Sr", "4i", 0.3785, 0, 0.1791], ["Pd", "4i", 0.3911, 0, 0.7376], ["Zn", "2c", 0, 0, 0.5], ["Zn", "4i", 0.0651, 0, 0.3307], ["Zn", "4i", 0.295, 0, 0.8433]], "relaxed_in": "r²SCAN", "starting_structure": "a calculated one from the Alexandria database"}, "ground_state": {"method": "r²SCAN", "program": "dft", "energy_above_hull_meV_per_atom": 39, "magnetic_order": "none"}, "notes_on_the_results": {"notes": ["The free electrons' plasma energy is 3.48 eV (3.8 along b, 3.5 at 21° from a and 3.1 at 18° from c). The plasmon is given for light polarised in the direction in which the crystal conducts best. With the transitions between bands, the lowest plasmon lies at 7.50 eV, where that polarisation's ε₁ rises through zero and ε₂, with the free electrons' part, is 1.6.", "For light polarised in the direction in which the crystal conducts best, the ε₂ of the transitions between bands is already over 1 at 0.3 eV, the lowest energy that is looked at, so no onset is given. A clear window, in which it stays under 1 just above the plasmon, is looked for only where the plasmon lies under 5 eV.", "At 633 nm, by axis, ε is −13 + 8.3i at 24° from c, −9.7 + 15i along b and −5.2 + 6.5i at 63° from a. Depending on the polarisation, the reflectance runs from 58 to 76%, a contrast of 19 points by the unrounded values.", "The absorption of a small sphere of it in water has no strong, clear peak between 0.5 and 5 eV, but rises to 111 μm² per μm³ by 5 eV. The sphere's plasmon needs ε₁ near −3.5 and a small ε₂.", "From 7.31 eV to 7.85 eV, ε₁ is negative for one polarisation and positive for another, and that is the widest of several such stretches. But to count as hyperbolic it has to be larger in size than ε₂ in both, and no such range is 0.05 eV wide. Within that stretch it comes nearest at 7.64 eV, where ε is −0.09 + 1.7i at 23° from a and 0.13 + 1.6i at 16° from c."]}, "run_times": {"this_property": ["r²SCAN single point with independent-particle optics (12 atoms, 180 k-points, 90-point k-mesh for the optics, 200 bands, k·p interpolation between the k-points): 66 s on 16 vCPUs (AMD EPYC)."]}}